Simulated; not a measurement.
{"formula": "Ca6Si3O11(OH)2", "space_group": "P-1", "property": "relaxed structure and formation energy", "method": {"name": "r²SCAN", "program": "dft", "known_error": "On oxides and halides in our tests, it missed measured formation enthalpies by 0.07 eV per atom and volumes by 1% on average. Its competing phases and elements may have used any of our builds. Put on one zero, their energies agreed within 0.13 meV per atom in nine of ten, but about one magnetic run in fifty ended in another state."}, "notes": ["A learned potential took the relaxation's first steps, and DFT finished it. No distortion of lower symmetry was looked for, except any that an order of spins or orbitals brings, so the crystal may be unstable against one.", "The hull is built from a list of measured and predicted phases of these elements, in the same method. Most of those were relaxed by a learned potential and then loosely by DFT, which in a few left the potential's cell as it was.", "A label such as Ca1 counts that element's sites, in the structure's order.", "Our list of phases has no other structure of this formula, so none was compared.", "The gap in r²SCAN is typically 20 to 30% too narrow, by our tests."], "values": {"formation_energy_eV_per_atom": -3.047, "energy_above_hull_meV_per_atom": 0, "cohesive_energy_eV_per_atom": 5.89, "band_gap_eV": 5.27, "gap_is_direct": true, "least_direct_gap_eV": 5.27, "density_g_per_cm3": 2.99, "volume_Å3_per_atom": 12.39, "magnetic_order": "none", "dimensions_of_bonding": 3, "is_polar": false, "nearest_neighbours_Å": {"H–O": 0.96, "Si–O": 1.6, "Ca–O": 2.27}, "neighbours": {"Ca1": "7 O at 2.30 to 2.65 Å", "Ca2": "7 O at 2.28 to 2.60 Å [1 more O at 3.09 Å]", "Ca3 and Ca5": "6 O at 2.27 to 2.61 Å [more O from 3.17 Å]", "Ca4": "6 O at 2.32 to 2.53 Å [1 more O at 3.28 Å]", "Ca6": "7 O at 2.29 to 2.75 Å", "H1": "1 O at 0.97 Å, facing 1 O at 2.35 Å (O–H···O 131°)", "H2": "1 O at 0.96 Å, facing 1 O at 2.66 Å (O–H···O 165°)", "Si1, Si2 and Si3": "4 O at 1.60 to 1.66 Å [SiO₄ tetrahedron, angles 103 to 116°]", "O1, O3, O4, O5, O10, O12 and O13": "1 Si at 1.62 to 1.64 Å and 3 Ca at 2.28 to 2.47 Å", "O2": "1 Si at 1.60 Å and 2 Ca at 2.27 and 2.29 Å", "O6": "1 Si at 1.65 Å and 4 Ca at 2.42 to 2.61 Å", "O7": "2 Si at 1.65 and 1.66 Å (153° apart) and 1 Ca at 2.75 Å", "O8 and O9": "1 H at 0.96 to 0.97 Å and 4 Ca at 2.41 to 2.66 Å", "O11": "1 Si at 1.63 Å and 3 Ca (1 at 2.32, 1 at 2.33 and 1 at 2.65 Å)"}, "shortest_distances_of_other_pairs_Å": {"Ca–Si": 2.97, "Ca–Ca": 3.22, "Si–Si": 3.22}, "lowest_mixture_of_other_formulas": [{"formula": "Ca2SiO4", "space_group": "Pnma", "share_of_atoms": 0.583, "formation_energy_eV_per_atom": -3.327, "structure_is_from": "the Materials Project"}, {"formula": "Ca2SiO3(OH)2", "space_group": "Pbca", "share_of_atoms": 0.417, "formation_energy_eV_per_atom": -2.654, "structure_is_from": "the Materials Project"}], "energy_above_that_mixture_meV_per_atom": -1}, "measured": ["Measured at an unlisted temperature: a = 6.816 Å, b = 6.936 Å, c = 12.890 Å, α = 90.65°, β = 97.66° and γ = 98.19° (Armbruster et al., Mineralogical Magazine, 2011; COD 9015895). The relaxed volume is 0.5% smaller. In the measured cell, the relaxed fractional coordinates put every atom but H within 0.05 Å of its measured place, and every H within 0.17 Å. A measured place of H is often rough, above all where it was found with X-rays, which hardly see H and put it too near the atom that it is bonded to.", "Measured: density 2.975 g/cm³ (dellaite, calculated from cell, X-ray).", "Measured: density 2.98 g/cm³ (dellaite).", "Measured: volume 12.45 Å³/atom (diffraction)."], "structure": {"cell": {"a": 6.815, "b": 6.923, "c": 12.852, "alpha": 90.95, "beta": 97.67, "gamma": 98.15}, "sites": [["Ca", "2i", 0.0636, 0.035, 0.3233], ["Ca", "2i", 0.0948, 0.4765, 0.7041], ["Ca", "2i", 0.1833, 0.8118, 0.1248], ["Ca", "2i", 0.3095, 0.7956, 0.5124], ["Ca", "2i", 0.3914, 0.4724, 0.2901], ["Ca", "2i", 0.4214, 0.8036, 0.899], ["H", "2i", 0.303, 0.9694, 0.7278], ["H", "2i", 0.434, 0.8859, 0.3238], ["Si", "2i", 0.1129, 0.2888, 0.0979], ["Si", "2i", 0.2155, 0.3006, 0.509], ["Si", "2i", 0.3105, 0.2824, 0.8841], ["O", "2i", 0.0222, 0.2171, 0.5659], ["O", "2i", 0.1101, 0.8102, 0.9473], ["O", "2i", 0.1173, 0.1824, 0.8038], ["O", "2i", 0.1156, 0.4907, 0.1641], ["O", "2i", 0.1416, 0.3718, 0.3911], ["O", "2i", 0.2437, 0.1547, 0.1776], ["O", "2i", 0.2471, 0.3329, 1], ["O", "2i", 0.2644, 0.8366, 0.7004], ["O", "2i", 0.3107, 0.7959, 0.3153], ["O", "2i", 0.3356, 0.4853, 0.5829], ["O", "2i", 0.3458, 0.1285, 0.4866], ["O", "2i", 0.3864, 0.4874, 0.8315], ["O", "2i", 0.4863, 0.147, 0.9092]], "relaxed_in": "r²SCAN", "before_relaxation": {"source": "a measured one from the Crystallography Open Database", "space_group": "P-1", "cell": {"a": 6.816, "b": 6.936, "c": 12.89, "alpha": 90.65, "beta": 97.66, "gamma": 98.19}, "sites": [["Ca", "2i", 0.0586, 0.0339, 0.3209], ["Ca", "2i", 0.0925, 0.4748, 0.7037], ["Ca", "2i", 0.1835, 0.8091, 0.1237], ["Ca", "2i", 0.3089, 0.7931, 0.5102], ["Ca", "2i", 0.3936, 0.4685, 0.2904], ["Ca", "2i", 0.4192, 0.805, 0.8983], ["H", "2i", 0.305, 0.955, 0.718], ["H", "2i", 0.417, 0.887, 0.317], ["Si", "2i", 0.1147, 0.2886, 0.0977], ["Si", "2i", 0.2157, 0.2986, 0.5088], ["Si", "2i", 0.3104, 0.284, 0.8846], ["O", "2i", 0.0231, 0.2154, 0.5658], ["O", "2i", 0.1078, 0.81, 0.9466], ["O", "2i", 0.1167, 0.1846, 0.8056], ["O", "2i", 0.1176, 0.4877, 0.1648], ["O", "2i", 0.1414, 0.3696, 0.3914], ["O", "2i", 0.2454, 0.1529, 0.1762], ["O", "2i", 0.2471, 0.3354, 0.9999], ["O", "2i", 0.2698, 0.834, 0.6996], ["O", "2i", 0.3079, 0.793, 0.3143], ["O", "2i", 0.3355, 0.4825, 0.5819], ["O", "2i", 0.3463, 0.1282, 0.4867], ["O", "2i", 0.386, 0.4882, 0.8314], ["O", "2i", 0.486, 0.1494, 0.9104]]}}, "notes_on_the_results": {"notes": ["Through its 6 to 7 O, each Ca shares faces with 0 to 2 Ca, edges with 2 to 7 Ca and 0 to 2 Si, and corners with 1 to 7 Ca and 2 to 5 Si. Through their 4 O, Si1 and Si3 each share edges with 2 Ca, and corners with 6 Ca and 1 Si (Si–O–Si 153°). Through its 4 O, Si2 shares edges with 2 Ca, and corners with 8 Ca.", "The formation energy is relative to fcc Ca, H₂ molecules, diamond Si and O₂ molecules.", "The relaxed crystal is itself among the listed phases, one from the Materials Project, and the Materials Project or the COD lists a sample in its space group.", "No moments survive from a start with parallel spins.", "The band gap is direct, at Γ."]}, "run_times": {"relaxation_and_ground_state": ["The learned potential PET-MAD, first guess at the structure, which DFT may not use (48 atoms): 20 s on 4 vCPUs (AMD EPYC).", "r²SCAN single point, 2 runs (48 atoms): 17 s (18 k-points, spin-polarised) and 27 s (72 k-points) on 16 vCPUs (AMD EPYC).", "r²SCAN relaxation (48 atoms, 18 k-points, 6 steps): 22 s on 16 vCPUs (AMD EPYC).", "r²SCAN single point with band energies, 2 runs (48 atoms, 18 k-points): 20 s (bands at 22 k-points) and 28 s (bands at 52 k-points) on 16 vCPUs (AMD EPYC).", "Together these used 32 vCPU-minutes."]}}